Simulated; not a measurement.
{"formula": "Eu2(C2O4)(HPO3)2·4H2O", "space_group": "P-1", "property": "electric field gradients and quadrupole couplings", "method": {"name": "r²SCAN", "program": "dft", "known_error": "In our tests on 74 crystals, none a known magnet or with a U, 83 quadrupole couplings lay typically 10% from the measured ones, but small ones can be far off, and in four salts with nearly degenerate d orbitals Fe's Mössbauer splittings were mostly 1.6 to 3 times too large."}, "notes": ["The gradients are for atoms at rest. Vzz is the tensor's principal value of largest size. A coupling is the size of eQVzz/h, for the isotope's tabulated quadrupole moment Q (Stone, IAEA, INDC(NDS)-0833, 2021). A site's number counts its element's sites in the structure's order.", "Spin–orbit coupling is left out, which can move the gradients at and beside Eu. In our tests it moved some heavy elements' by next to nothing, and Bi's in Bi₂Se₃ by over half.", "The gradients are those of the magnetic state, whose order, uneven filling of the orbitals or slight distortion can give a site a gradient or an asymmetry that the structure's symmetry forbids. Where it makes a site's atoms differ, the largest is given. An NQR line leaves out the hyperfine field of that order, which would split it.", "Our tests had no ²H. Where water or a CH₃, NH₃ or NH₄ group turns, a measured coupling is an average, and can be far smaller.", "The remaining notes are on the crystal's structure and ground state.", "r²SCAN puts Eu's filled 4f levels too high, which narrows the gap of a compound of divalent Eu or closes it, and its volume can be 5% too small. It also binds trivalent Eu too weakly, by about 0.6 eV for each Eu atom beyond its usual error, in our test against measurement.", "Beside the open 4f shell of trivalent Ce, Eu or Yb, the gap in r²SCAN usually opens at the 4f levels, and was 4 to 8 times too narrow in our tests on five oxides.", "r²SCAN can choose the wrong magnetic order, or give one to a crystal that really has none."], "caution": "Some of these results are doubtful; see the notes after them.", "values": {"sites": {"Eu": {"Vzz_1e21_V_per_m2": null}, "H1": {"Vzz_1e21_V_per_m2": 3.59, "asymmetry": 0.13, "isotope": "2H", "quadrupole_coupling_size_MHz": 0.248, "highest_NQR_line_MHz": 0.194}, "H2": {"Vzz_1e21_V_per_m2": 3.22, "asymmetry": 0.13, "isotope": "2H", "quadrupole_coupling_size_MHz": 0.223, "highest_NQR_line_MHz": 0.174}, "H3": {"Vzz_1e21_V_per_m2": 1.74, "asymmetry": 0.02, "isotope": "2H", "quadrupole_coupling_size_MHz": 0.12, "highest_NQR_line_MHz": 0.091}, "H4": {"Vzz_1e21_V_per_m2": 3.91, "asymmetry": 0.14, "isotope": "2H", "quadrupole_coupling_size_MHz": 0.27, "highest_NQR_line_MHz": 0.212}, "H5": {"Vzz_1e21_V_per_m2": 3.86, "asymmetry": 0.14, "isotope": "2H", "quadrupole_coupling_size_MHz": 0.267, "highest_NQR_line_MHz": 0.209}, "C": {"Vzz_1e21_V_per_m2": 3.83, "asymmetry": 0.29}, "P": {"Vzz_1e21_V_per_m2": 2.46, "asymmetry": 0.84}, "O1": {"Vzz_1e21_V_per_m2": -10.9, "asymmetry": 0.64, "Vzz_axis": "at 87° to its shortest bond (to C)", "isotope": "17O", "quadrupole_coupling_size_MHz": 6.76, "highest_NQR_line_MHz": 1.9}, "O2": {"Vzz_1e21_V_per_m2": -11.9, "asymmetry": 0.52, "Vzz_axis": "at 86° to its shortest bond (to C)", "isotope": "17O", "quadrupole_coupling_size_MHz": 7.36, "highest_NQR_line_MHz": 2.11}, "O3": {"Vzz_1e21_V_per_m2": 7.69, "asymmetry": 0.16, "Vzz_axis": "towards a neighbouring P", "isotope": "17O", "quadrupole_coupling_size_MHz": 4.76, "highest_NQR_line_MHz": 1.42}, "O4": {"Vzz_1e21_V_per_m2": 7.48, "asymmetry": 0.29, "Vzz_axis": "towards a neighbouring P", "isotope": "17O", "quadrupole_coupling_size_MHz": 4.63, "highest_NQR_line_MHz": 1.37}, "O5": {"Vzz_1e21_V_per_m2": -13.4, "asymmetry": 0.76, "Vzz_axis": "at 89° to the line to its nearest atom, an H", "isotope": "17O", "quadrupole_coupling_size_MHz": 8.29, "highest_NQR_line_MHz": 2.28}, "O6": {"Vzz_1e21_V_per_m2": -15.4, "asymmetry": 0.72, "Vzz_axis": "at 89° to the line to its nearest atom, an H", "isotope": "17O", "quadrupole_coupling_size_MHz": 9.51, "highest_NQR_line_MHz": 2.63}, "O7": {"Vzz_1e21_V_per_m2": 7.56, "asymmetry": 0.18, "Vzz_axis": "towards a neighbouring P", "isotope": "17O", "quadrupole_coupling_size_MHz": 4.68, "highest_NQR_line_MHz": 1.39}}}, "structure": {"cell": {"a": 6.562, "b": 6.962, "c": 7.596, "alpha": 110.26, "beta": 94.99, "gamma": 90.3}, "sites": [["Eu", "2i", 0.129, 0.2217, 0.4356], ["H", "2i", 0.1775, 0.5174, 0.8258], ["H", "2i", 0.2855, 0.3292, 0.8654], ["H", "2i", 0.3849, 0.7084, 0.2947], ["H", "2i", 0.5552, 0.1604, 0.9413], ["H", "2i", 0.5356, 0.7606, 0.8668], ["C", "2i", 0.0712, 0.9127, -0.0005], ["P", "2i", 0.328, 0.742, 0.4755], ["O", "2i", 0.0686, 0.7642, 0.8472], ["O", "2i", 0.1791, 0.932, 0.149], ["O", "2i", 0.1787, 0.5673, 0.4641], ["O", "2i", 0.1999, 0.936, 0.5339], ["O", "2i", 0.2053, 0.3722, 0.7708], ["O", "2i", 0.4349, 0.2215, 1.0008], ["O", "2i", 0.4775, 0.2385, 0.3951]], "relaxed_in": "r²SCAN", "starting_structure": "a measured one from the Crystallography Open Database"}, "ground_state": {"method": "r²SCAN", "program": "dft", "energy_above_hull_meV_per_atom": 108, "magnetic_order": "ferromagnetic", "kind_of_order_is_decided_in_this_method": false}, "notes_on_the_results": {"notes": ["In 10²¹ V/m², Vzz comes out as +4.76 (asymmetry 0.66) at Eu. That isn't given as a value, since the f shell isn't half full, and this calculation can't be relied on for which of its orbitals are filled.", "By Löwdin's projections, O2's p orbital along the axis of Vzz holds 1.79 electrons, and the two across it 1.50 each on average; O5's p orbital along the axis of Vzz holds 1.92 electrons, and the two across it 1.57 each on average; O6's p orbital along the axis of Vzz holds 1.96 electrons, and the two across it 1.56 each on average. These counts move charge from anions to cations, so they compare only between sites with like neighbours, and to about 0.03 electron. In our tests such counts followed large changes of a gradient, but not always those of about 10%.", "Where the asymmetry is near 1, Vzz's sign and axis say little.", "The remaining notes are on the crystal's structure and ground state.", "Its Eu has a moment of about 6 μB, which marks it as trivalent, or nearly so. The real trivalent ion has no moment in its ground state, since its orbital moment, which is left out here, cancels its spin. r²SCAN also puts its one empty majority-spin 4f level at or just above the Fermi level, which closes any real gap or makes it far too narrow.", "The magnetic order is undecided, since the lowest states are too close to rank with confidence.", "The gap depends on the order: in r²SCAN and on the same k-points, another state, with opposed spins and no net moment, has a gap that is 0.07 eV wider."]}, "run_times": {"this_property": ["r²SCAN single point with electric field gradients (30 atoms, 144 k-points, spin-polarised): 99 s on 16 vCPUs (AMD EPYC).", "r²SCAN single point (30 atoms, 144 k-points, spin-polarised): 4.8 min on 16 vCPUs (Intel Xeon).", "Together these used 1.7 vCPU-hours."]}}